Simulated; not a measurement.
{"subject": "Diffusion of Be along the coincidence interface of Rh(111) with β-Si3N4(0001)", "series": ["Solutes and the host's own atoms diffusing along the coincidence interface of Rh(111) with β-Si3N4(0001), in which the moving element changes", "Diffusion of Be along interfaces of Rh (fcc), in which the liner or cap changes"], "method": "Plane-wave PAW r²SCAN, at a cutoff of 510 eV, with no spin–orbit coupling, zero-point energy, tunnelling or entropy. The periodic cell has 293 sites and one defect, 13.4 Å from its images. Its size is fixed, as are the atoms at its second interface, 10.7 Å away through the Rh and 12.0 Å on the other side. The perfect crystal's cell has 108 sites, and meshes that are about as dense. A learned potential proposed the defect's forms and the hops between them, some of several atoms at once, from 4.4 Å into the Rh, where heights are negative, to 1.0 Å beyond the interface. The guest wasn't tried on the sites of the Si3N4 or inside that, where it may lie lower. An optimiser of ours then relaxed on r²SCAN's forces the forms that might be lowest, and the forms and saddles of the lowest routes, aiming at 0.03 eV/Å, on 2 k-points and with a Gaussian smearing of 0.25 eV. Those runs had no spin. It passed by those of the host's hops that the potential, corrected by the case's DFT results, put about 0.3 eV or more under their route's top. Hops in which atoms pass from site to site in a ring round the cell were left out. Each relaxed hop was traced from end to end, in steps that move no atom by more than about 1 Å, so a short one may have no points but its ends and its top. No frequencies were calculated. Each energy is a single point on 19 k-points, with a search for lower electronic states, extrapolated from a smearing of 0.15 eV. There the program solves a few k-points and interpolates to the rest, and the search's trials take a coarser mesh. The other methods are such single points on r²SCAN's deciding structures, on 19 k-points, scaled to their own volume of Rh: PBEsol (480 eV, lengths × 0.9943) and RPBE (480 eV, lengths × 1.0142). Lengths, charges and moments are r²SCAN's. A route is a chain of hops that carries Be on without end, at least partly along the named direction, and its migration barrier is its highest point over that defect's lowest form. A guest and its vacancy or extra atom travel together, within about half the cell's width, so routes on which they part are left out. Each activation energy counts from the lowest state in its own cell, so where the interface binds the mover it can have a higher one than the crystal and still carry more. An activation energy adds the cost of forming that defect from the lowest state of Be in the same cell, with the host's atoms taken from or given to the perfect crystal.", "known_errors": "In random cases without a gap, a second search, twice as hard and on another potential, changed the easiest direction's value by 0.03 eV on average (2% of the mean value), and by over 0.1 eV in 4 of 32, and the other direction's by 0.02 eV on average (1% of the mean value), and by over 0.1 eV in 3 of 32. In tests, mostly of metals' grain boundaries, a new search in a cell of about twice the area changed the easiest direction's value by 0.15 eV on average (8% of the mean value), and by over 0.1 eV in 7 of 12, and the other direction's by 0.13 eV on average (6% of the mean value), and by over 0.1 eV in 3 of 11. One ordered boundary or interface at 0 K isn't a real one, which is more disordered and has many routes.", "lab_check": "This sort missed its lab check, of activation energies along wires' interfaces. Differences between liners or caps were off by 0.39 eV, or 128% of their measured size. Real liners and caps are often amorphous, and ours are crystals.", "clean_interface": {"method": "r²SCAN", "surface_cells_of_wire_and_partner": [25, 3], "angle_between_their_shortest_lattice_vectors_deg": 30.0, "wire_strain_percent": 0, "partner_principal_strains_percent": [2.0, 2.0], "wire_thickness_A": 10.7, "partner_thickness_A": 12.0, "wire_atoms_in_a_full_layer": 25, "wire_atoms_added_at_the_interface": 0, "wires_outer_layers": [{"atoms": 25, "spacing_from_the_partners_first_layer_A": 1.95}], "pairs_across_the_interface": {"Rh-N": {"shortest_A": 2.08, "within_2.56_A": {"pairs_per_nm2": 11.5, "mean_A": 2.2}}, "Rh-Si": {"shortest_A": 2.26, "within_3.04_A": {"pairs_per_nm2": 19.2, "mean_A": 2.67}}}, "work_of_separation_J_m2": 2.5, "work_of_parting_one_layer_within_the_wire_J_m2": 3.88, "found_by": "learned potentials' searches over translations and the number of the wire's atoms, with the lowest forms relaxed in r²SCAN. The orientation and termination were chosen, and the interface was kept sharp."}, "in_the_perfect_crystal": [{"defect": "Be on a site", "searched": {"PET-MAD": {"starts": 5, "forms": 1}, "r²SCAN": {"forms": 1}}, "forms": [{"form": "A", "Be": {"neighbours_A": {"Rh": [2.65, 2.65, 2.65, 2.65, 2.65, 2.65, 2.65, 2.65, 2.65, 2.65, 2.65, 2.65]}, "next_atom_beyond_those_A": 3.79, "Voronoi_volume_A3": 13.1, "from_the_nearest_Rh_site_A": 0.0, "Bader_charge_e": 1.5}, "over_the_lowest_form_eV": {"r²SCAN": 0.0}}], "lowest_form_over_the_lowest_state_of_Be_here_eV": {"r²SCAN": 0.0, "PBEsol": 0.0, "RPBE": 0.0}}, {"defect": "Be in place of Rh, with one Rh vacancy", "searched": {"PET-MAD": {"starts": 20, "forms": 5, "paths": 11}, "r²SCAN": {"forms": 4, "paths": 2}}, "forms": [{"form": "A", "Be": {"neighbours_A": {"Rh": [2.65, 2.65, 2.65, 2.65, 2.65, 2.65, 2.65, 2.65, 2.65, 2.65, 2.65, 2.65]}, "next_atom_beyond_those_A": 3.79, "Voronoi_volume_A3": 13.2, "from_the_nearest_Rh_site_A": 0.0, "Bader_charge_e": 1.5}, "emptiest_Rh_site_before_it_was_emptied": {"neighbours_A": {"Rh": [2.69, 2.69, 2.69, 2.69, 2.69, 2.69, 2.69, 2.69, 2.69, 2.69, 2.69, 2.69]}, "next_atom_beyond_those_A": 3.8, "Voronoi_volume_A3": 13.7}, "nearest_atom_to_that_site_now_A": 2.64, "Be_to_that_A": 7.11, "over_the_lowest_form_eV": {"r²SCAN": 0.0}}, {"form": "B", "Be": {"neighbours_A": {"Rh": [2.63, 2.63, 2.63, 2.63, 2.64, 2.65, 2.65, 2.65, 2.65, 2.66, 2.69, 2.69]}, "next_atom_beyond_those_A": 3.78, "Voronoi_volume_A3": 13.2, "from_the_nearest_Rh_site_A": 0.02, "Bader_charge_e": 1.49}, "emptiest_Rh_site_before_it_was_emptied": {"neighbours_A": {"Rh": [2.69, 2.69, 2.69, 2.69, 2.69, 2.69, 2.69, 2.69, 2.69, 2.69, 2.69, 2.69]}, "next_atom_beyond_those_A": 3.8, "Voronoi_volume_A3": 13.7}, "nearest_atom_to_that_site_now_A": 2.64, "Be_to_that_A": 4.68, "over_the_lowest_form_eV": {"r²SCAN": 0.04}}, {"form": "C", "Be": {"neighbours_A": {"Rh": [2.59, 2.62, 2.62, 2.62, 2.62, 2.63, 2.64, 2.65, 2.65, 2.66, 2.66]}, "next_atom_beyond_those_A": 3.75, "Voronoi_volume_A3": 13.8, "from_the_nearest_Rh_site_A": 0.06, "Bader_charge_e": 1.48}, "emptiest_Rh_site_before_it_was_emptied": {"neighbours_A": {"Rh": [2.69, 2.69, 2.69, 2.69, 2.69, 2.69, 2.69, 2.69, 2.69, 2.69, 2.69, 2.69]}, "next_atom_beyond_those_A": 3.8, "Voronoi_volume_A3": 13.7}, "nearest_atom_to_that_site_now_A": 2.62, "Be_to_that_A": 2.75, "over_the_lowest_form_eV": {"r²SCAN": 0.12}}], "lowest_form_over_the_lowest_state_of_Be_here_eV": {"r²SCAN": 1.79, "PBEsol": 2.04, "RPBE": 1.68}, "main_hops": [{"hop": 1, "between_forms": ["C", "C"], "atoms_that_move_A": [["Be", 2.81]], "Be_at_the_top": {"neighbours_A": {"Rh": [2.3, 2.3, 2.3, 2.3]}, "next_atom_beyond_those_A": 2.93, "Voronoi_volume_A3": 16.0, "Bader_charge_e": 1.59}, "top_over_its_two_ends_eV": {"r²SCAN": [0.33, 0.33]}, "top_over_the_lowest_form_eV": {"r²SCAN": 0.45}}, {"hop": 2, "between_forms": ["C", "C"], "atoms_that_move_A": [["Rh", 2.55]], "Rh_at_the_top": {"neighbours_A": {"Be": [2.24], "Rh": [2.41, 2.52, 2.66, 2.66, 2.77]}, "next_atom_beyond_those_A": 3.12, "Voronoi_volume_A3": 16.9, "Bader_charge_e": -0.34}, "top_over_its_two_ends_eV": {"r²SCAN": [1.09, 1.09]}, "top_over_the_lowest_form_eV": {"r²SCAN": 1.21}}], "lowest_route_in_any_direction": {"hops_in_a_repeat": 4, "repeat_A": 2.69, "highest_hop": 2, "migration_barrier_eV": {"r²SCAN": 1.21, "PBEsol": 1.32, "RPBE": 1.1}}}, {"defect": "Be as an interstitial, or on a site beside an interstitial Rh atom", "searched": {"PET-MAD": {"starts": 39, "forms": 4, "paths": 25}, "r²SCAN": {"forms": 1, "paths": 1}}, "forms": [{"form": "A", "Be": {"neighbours_A": {"Rh": [2.08, 2.08, 2.08, 2.08, 2.08, 2.08]}, "next_atom_beyond_those_A": 3.3, "Voronoi_volume_A3": 8.9, "from_the_nearest_Rh_site_A": 1.9, "Bader_charge_e": 1.55}, "over_the_lowest_form_eV": {"r²SCAN": 0.0}}], "lowest_form_over_the_lowest_state_of_Be_here_eV": {"r²SCAN": 1.32, "PBEsol": 1.51, "RPBE": 1.21}, "main_hops": [{"hop": 1, "between_forms": ["A", "A"], "atoms_that_move_A": [["Be", 2.69]], "Be_at_the_top": {"neighbours_A": {"Rh": [1.86, 1.86]}, "next_atom_beyond_those_A": 2.19, "Voronoi_volume_A3": 9.9, "Bader_charge_e": 1.54}, "top_over_its_two_ends_eV": {"r²SCAN": [2.32, 2.32]}, "top_over_the_lowest_form_eV": {"r²SCAN": 2.32}}], "lowest_route_in_any_direction": {"hops_in_a_repeat": 1, "repeat_A": 2.69, "highest_hop": 1, "migration_barrier_eV": {"r²SCAN": 2.32, "PBEsol": 2.37, "RPBE": 2.13}}}], "at_the_interface": [{"defect": "Be on a site", "searched": {"PET-MAD": {"starts": 34, "forms": 18}, "r²SCAN": {"forms": 5}}, "forms": [{"form": "A", "Be": {"height_A": -1.32, "neighbours_A": {"Rh": [2.41, 2.42, 2.42, 2.46, 2.46, 2.47, 2.78, 2.79, 2.79]}, "next_atom_beyond_those_A": 3.33, "Voronoi_volume_A3": 14.0, "from_the_nearest_Rh_site_A": 0.26, "Bader_charge_e": 1.51}, "over_the_lowest_form_eV": {"r²SCAN": 0.0}}], "lowest_form_over_the_lowest_state_of_Be_here_eV": {"r²SCAN": 0.39, "PBEsol": 0.3, "RPBE": 0.31}}, {"defect": "Be in place of Rh, with one Rh vacancy", "not_calculated": "The learned potential put this defect's forms, and any routes that it found, over 1 eV above another's."}, {"defect": "Be as an interstitial, or on a site beside an interstitial Rh atom", "searched": {"PET-MAD": {"starts": 273, "forms": 79, "paths": 539}, "r²SCAN": {"forms": 16, "paths": 10, "further_tops_looked_at": 12}}, "forms": [{"form": "A", "Be": {"height_A": 0.6, "neighbours_A": {"N": [1.67, 1.76]}, "next_atom_beyond_those_A": 2.14, "Voronoi_volume_A3": 10.3, "from_the_nearest_Rh_site_A": 2.01, "Bader_charge_e": 1.65}, "over_the_lowest_form_eV": {"r²SCAN": 0.0}}, {"form": "B", "Be": {"height_A": 0.84, "neighbours_A": {"N": [1.68, 1.69]}, "next_atom_beyond_those_A": 2.23, "Voronoi_volume_A3": 11.3, "from_the_nearest_Rh_site_A": 2.24, "Bader_charge_e": 1.68}, "host_atoms_well_off_their_sites": 2, "over_the_lowest_form_eV": {"r²SCAN": 0.07}}, {"form": "C", "Be": {"height_A": 0.62, "neighbours_A": {"N": [1.6]}, "next_atom_beyond_those_A": 2.09, "Voronoi_volume_A3": 12.7, "from_the_nearest_Rh_site_A": 1.95, "Bader_charge_e": 1.63}, "over_the_lowest_form_eV": {"r²SCAN": 0.67}}], "lowest_form_over_the_lowest_state_of_Be_here_eV": {"r²SCAN": 0.0, "PBEsol": 0.0, "RPBE": 0.0}, "main_hops": [{"hop": 1, "between_forms": ["C", "A"], "atoms_that_move_A": [["Be", 3.11]], "Be_at_the_top": {"height_A": 0.17, "neighbours_A": {"N": [1.5]}, "next_atom_beyond_those_A": 1.99, "Voronoi_volume_A3": 10.9, "Bader_charge_e": 1.62}, "top_over_its_two_ends_eV": {"r²SCAN": [0.85, 1.52]}, "top_over_the_lowest_form_eV": {"r²SCAN": 1.52}}], "lowest_route_along_[-101]": {"hops_in_a_repeat": 12, "repeat_A": {"[-101]": 6.72, "[1-21]": 11.64}, "highest_hop": 1, "migration_barrier_eV": {"r²SCAN": 1.52, "PBEsol": 1.7, "RPBE": 1.31}}, "lowest_route_along_[1-21]": {"hops_in_a_repeat": 12, "repeat_A": {"[-101]": 6.72, "[1-21]": 11.64}, "highest_hop": 1, "migration_barrier_eV": {"r²SCAN": 1.52, "PBEsol": 1.7, "RPBE": 1.31}}}], "result": {"in the perfect crystal": {"carried_in_r²SCAN_by": "Be in place of Rh, with one Rh vacancy", "activation_energy_eV": {"r²SCAN": 3.01, "PBEsol": 3.36, "RPBE": 2.78}}, "along [-101]": {"carried_in_r²SCAN_by": "Be as an interstitial, or on a site beside an interstitial Rh atom", "activation_energy_eV": {"r²SCAN": 1.52, "PBEsol": 1.7, "RPBE": 1.31}}, "along [1-21]": {"carried_in_r²SCAN_by": "Be as an interstitial, or on a site beside an interstitial Rh atom", "activation_energy_eV": {"r²SCAN": 1.52, "PBEsol": 1.7, "RPBE": 1.31}}, "segregation_energy_eV_negative_if_bound": {"r²SCAN": -1.0, "PBEsol": -1.0, "RPBE": -0.89}, "easiest_top_over_the_lowest_state_in_the_perfect_crystal_eV": {"r²SCAN": 0.52, "PBEsol": 0.7, "RPBE": 0.42}, "easiest_direction_less_the_perfect_crystal_eV": {"r²SCAN": -1.49, "PBEsol": -1.66, "RPBE": -1.48}, "agreement": "The methods agree on the sign. In r²SCAN, PBEsol and RPBE the activation energy is lower along the interface. They span 0.18 eV, or 11% of the largest.", "with_the_segregation_energy_counted": {"about": "That difference plus the segregation energy is the change in the activation energy of the flux of Be, while it's dilute and in equilibrium with the perfect crystal. A strongly bound one soon fills its sites, and then gains less.", "easiest_direction_less_the_perfect_crystal_eV": {"r²SCAN": -2.48, "PBEsol": -2.66, "RPBE": -2.37}, "agreement": "The methods agree on the sign. In r²SCAN, PBEsol and RPBE that flux has a lower activation energy along the interface. They span 0.29 eV, or 11% of the largest."}, "log10_rates": {"about": "The common logarithm of (kT/h) exp(−E/kT), per second, with that activation energy as E. The prefactor is assumed, and entropies and correlation are left out, so it may be off by a few powers of ten.", "at_100_C": {"easiest direction": {"r²SCAN": -7.6, "PBEsol": -10.1, "RPBE": -4.8, "spread": 5.3}, "perfect crystal": {"r²SCAN": -27.8, "PBEsol": -32.5, "RPBE": -24.7, "spread": 7.8}}, "at_400_C": {"easiest direction": {"r²SCAN": 1.8, "PBEsol": 0.4, "RPBE": 3.3, "spread": 2.9}, "perfect crystal": {"r²SCAN": -9.4, "PBEsol": -12.0, "RPBE": -7.7, "spread": 4.3}}}}, "structures": {"of": "Be as an interstitial, or on a site beside an interstitial Rh atom, at the interface, relaxed in r²SCAN", "cell_A": [[13.4368, 0.0, 0.0], [-6.7184, 11.6366, 0.0], [0.0, 0.0, 22.7301]], "interface_at_z_A": 11.37, "symbols": "Si Si Si N N N N Si Si Si N N N N Si Si Si N N N N Si Si Si N N N N Si Si Si N N N N Si Si Si N N N N Rh Rh Rh Rh Rh Rh Rh Rh Rh Rh Rh Rh Rh Rh Rh Rh Rh Rh Rh Rh Rh Rh Rh Rh Rh Si Si Si N N N N Si Si Si N N N N Si Si Si N N N N Si Si Si N N N N Si Si Si N N N N Si Si Si N N N N Si Si Si N N N N Si Si Si N N N N Si Si Si N N N N Si Si Si N N N N Si Si Si N N N N Si Si Si N N N N Si Si Si N N N N Si Si Si N N N N Si Si Si N N N N Si Si Si N N N N Si Si Si N N N N Si Si Si N N N N Rh Rh Rh Rh Rh Rh Rh Rh Rh Rh Rh Rh Rh Rh Rh Rh Rh Rh Rh Rh Rh Rh Rh Rh Rh Rh Rh Rh Rh Rh Rh Rh Rh Rh Rh Rh Rh Rh Rh Rh Rh Rh Rh Rh Rh Rh Rh Rh Rh Rh Rh Rh Rh Rh Rh Rh Rh Rh Rh Rh Rh Rh Rh Rh Rh Rh Rh Rh Rh Rh Rh Rh Rh Rh Rh Rh Rh Rh Rh Rh Rh Rh Rh Rh Rh Rh Rh Rh Rh Rh Rh Rh Rh Rh Rh Rh Rh Rh Rh Rh Be", "lowest_form_A": [[5.54, 6.32, 21.01], [5.15, 9.35, 21.0], [2.75, 7.55, 20.96], [4.5, 7.74, 21.07], [11.21, 1.06, 20.9], [6.91, 1.42, 20.9], [2.03, 9.16, 20.9], [-1.2, 10.26, 21.0], [5.16, 1.6, 20.96], [-4.02, 11.43, 21.01], [-2.27, 11.63, 21.07], [4.49, 4.95, 20.89], [0.19, 5.29, 20.89], [2.04, 1.4, 20.89], [-1.2, 2.49, 20.96], [-1.53, 5.52, 21.01], [9.48, 3.67, 21.0], [-2.23, 3.91, 21.07], [-2.25, 8.87, 20.9], [6.88, 9.14, 20.9], [8.8, 5.27, 20.9], [7.87, 1.4, 22.33], [1.57, 10.0, 22.33], [10.71, 0.25, 22.33], [8.96, 0.0, 22.29], [2.17, 6.68, 22.28], [6.59, 6.1, 22.42], [4.6, 10.22, 22.42], [1.18, 5.32, 22.3], [1.52, 2.25, 22.3], [4.01, 4.08, 22.3], [2.24, 3.88, 22.2], [-4.73, 10.64, 22.42], [-0.17, 10.3, 22.42], [4.7, 2.54, 22.28], [7.78, 9.15, 22.37], [8.34, 6.04, 22.37], [-2.68, 8.09, 22.37], [-4.48, 7.76, 22.28], [9.01, 2.75, 22.42], [-0.16, 2.42, 22.28], [-1.86, 6.54, 22.42], [-5.71, 11.63, 1.37], [-0.47, 2.35, 1.54], [-1.8, 4.59, 1.66], [-3.11, 6.84, 1.65], [-4.36, 9.4, 1.65], [3.65, 0.03, 1.66], [2.27, 2.32, 1.72], [0.87, 4.64, 1.72], [-0.51, 6.89, 1.37], [-1.77, 9.26, 1.48], [-0.43, 11.61, 1.4], [4.92, 2.31, 1.54], [3.58, 4.69, 1.72], [2.26, 6.99, 1.54], [0.9, 9.22, 1.62], [8.96, 0.0, 1.68], [7.53, 2.38, 1.62], [6.22, 4.76, 1.37], [4.87, 7.02, 1.66], [3.6, 9.34, 1.4], [11.73, 0.05, 1.62], [10.27, 2.33, 1.4], [8.9, 4.66, 1.48], [7.47, 7.04, 1.65], [6.3, 9.36, 1.48], [5.61, 6.34, 12.31], [5.26, 9.48, 12.32], [2.84, 7.48, 12.36], [4.6, 7.82, 12.38], [11.26, 1.2, 12.39], [6.85, 1.3, 12.48], [2.16, 9.04, 12.41], [-1.11, 10.06, 12.3], [5.12, 1.54, 12.36], [-3.99, 11.36, 12.31], [-2.2, 11.49, 12.38], [4.5, 4.99, 12.28], [0.15, 5.26, 12.28], [2.1, 1.36, 12.28], [-1.17, 2.58, 12.36], [-1.58, 5.55, 12.31], [9.31, 3.69, 12.33], [11.08, 3.94, 12.38], [-2.2, 8.73, 12.3], [6.97, 9.27, 12.3], [8.66, 5.28, 12.3], [7.86, 1.5, 13.84], [1.56, 9.95, 13.69], [10.72, 0.25, 13.66], [8.9, 0.03, 13.51], [2.27, 6.64, 13.78], [6.52, 6.34, 13.79], [4.71, 10.29, 13.75], [1.2, 5.26, 13.68], [1.57, 2.27, 13.67], [3.98, 4.08, 13.67], [2.25, 3.87, 13.59], [-4.47, 10.58, 13.78], [-0.18, 10.12, 13.76], [4.68, 2.47, 13.76], [7.94, 9.18, 13.71], [8.24, 6.17, 13.72], [-2.75, 7.92, 13.72], [-4.48, 7.76, 13.68], [8.88, 2.87, 13.8], [-0.16, 2.51, 13.77], [-2.03, 6.35, 13.78], [5.51, 6.34, 15.19], [5.19, 9.38, 15.17], [2.73, 7.56, 15.19], [4.48, 7.77, 15.16], [11.18, 1.04, 15.16], [6.92, 1.45, 15.26], [2.03, 9.18, 15.18], [-1.2, 10.2, 15.18], [5.17, 1.61, 15.2], [-3.98, 11.45, 15.19], [4.49, -0.0, 15.16], [4.49, 4.9, 15.15], [0.23, 5.31, 15.15], [2.02, 1.42, 15.15], [-1.2, 2.46, 15.18], [-1.52, 5.49, 15.2], [9.46, 3.72, 15.21], [11.2, 3.88, 15.17], [-2.24, 8.78, 15.17], [6.94, 9.2, 15.16], [8.73, 5.31, 15.18], [7.93, 1.43, 16.66], [1.53, 10.03, 16.61], [10.71, 0.19, 16.6], [8.95, 0.01, 16.57], [2.23, 6.73, 16.62], [6.49, 6.33, 16.64], [4.71, 10.23, 16.62], [1.2, 5.3, 16.6], [1.53, 2.27, 16.59], [3.98, 4.08, 16.6], [2.24, 3.88, 16.58], [-4.49, 10.61, 16.63], [-0.22, 10.2, 16.63], [4.69, 2.47, 16.63], [7.92, 9.18, 16.61], [8.25, 6.16, 16.62], [-2.73, 7.95, 16.61], [-4.48, 7.77, 16.61], [8.95, 2.86, 16.65], [-0.22, 2.43, 16.62], [-2.0, 6.35, 16.64], [5.52, 6.34, 18.09], [5.19, 9.37, 18.07], [2.73, 7.57, 18.06], [4.48, 7.76, 18.09], [11.21, 1.03, 18.04], [6.94, 1.45, 18.08], [2.0, 9.18, 18.05], [-1.2, 10.22, 18.08], [5.18, 1.61, 18.07], [-3.99, 11.44, 18.09], [4.48, 0.0, 18.09], [4.5, 4.91, 18.04], [0.22, 5.32, 18.04], [2.0, 1.41, 18.04], [-1.2, 2.46, 18.06], [-1.53, 5.5, 18.09], [9.46, 3.7, 18.09], [-2.24, 3.89, 18.09], [-2.22, 8.79, 18.05], [6.94, 9.2, 18.05], [8.72, 5.3, 18.06], [7.93, 1.43, 19.5], [1.52, 10.03, 19.48], [10.71, 0.18, 19.48], [8.96, 0.0, 19.5], [2.23, 6.73, 19.49], [6.51, 6.32, 19.53], [4.7, 10.21, 19.52], [1.2, 5.31, 19.48], [1.52, 2.27, 19.48], [3.99, 4.07, 19.48], [2.24, 3.88, 19.49], [-4.5, 10.6, 19.53], [-0.22, 10.22, 19.52], [4.7, 2.46, 19.5], [7.91, 9.17, 19.49], [8.26, 6.15, 19.5], [-2.73, 7.96, 19.5], [-4.48, 7.76, 19.52], [8.96, 2.84, 19.53], [-0.23, 2.45, 19.49], [-2.01, 6.36, 19.53], [-4.48, 10.88, 3.79], [0.88, 1.53, 3.76], [-0.47, 3.83, 3.82], [-1.78, 6.19, 3.79], [-3.11, 8.51, 3.75], [-1.78, 10.86, 3.79], [3.63, 1.55, 3.82], [2.24, 3.87, 3.87], [0.88, 6.22, 3.76], [-0.46, 8.51, 3.79], [0.88, 10.85, 3.79], [6.28, 1.53, 3.69], [4.95, 3.88, 3.76], [3.56, 6.24, 3.82], [2.25, 8.55, 3.68], [3.59, 10.85, 3.8], [8.95, 1.56, 3.79], [7.6, 3.89, 3.8], [6.25, 6.2, 3.79], [4.91, 8.55, 3.8], [6.28, 10.86, 3.81], [11.62, 1.55, 3.68], [10.3, 3.86, 3.79], [8.93, 6.18, 3.75], [7.61, 8.57, 3.75], [-3.14, 10.07, 5.96], [2.22, 0.78, 5.95], [0.88, 3.1, 6.01], [-0.43, 5.42, 5.94], [-1.79, 7.74, 5.96], [-0.46, 10.08, 5.97], [4.94, 0.78, 5.97], [3.59, 3.08, 6.01], [2.26, 5.44, 6.01], [0.9, 7.74, 5.95], [2.22, 10.07, 5.94], [7.62, 0.78, 5.95], [6.27, 3.09, 5.97], [4.92, 5.4, 5.95], [3.56, 7.76, 5.98], [4.93, 10.07, 5.98], [10.31, 0.76, 5.94], [8.96, 3.11, 5.98], [7.6, 5.42, 5.96], [6.28, 7.76, 5.96], [-5.82, 10.09, 5.97], [12.97, 0.77, 5.98], [11.65, 3.07, 5.97], [10.29, 5.42, 5.96], [-4.48, 7.75, 5.88], [-1.82, 9.32, 8.16], [3.56, 0.02, 8.09], [2.23, 2.31, 8.16], [0.9, 4.66, 8.16], [-0.43, 6.98, 8.12], [0.86, 9.26, 8.11], [6.26, 0.02, 8.11], [4.93, 2.33, 8.27], [3.59, 4.64, 8.16], [2.23, 6.95, 8.27], [3.55, 9.28, 8.15], [8.95, -0.01, 8.13], [7.64, 2.36, 8.16], [6.28, 4.62, 8.13], [4.92, 6.94, 8.09], [6.27, 9.26, 8.18], [4.94, 11.58, 8.18], [10.35, 2.3, 8.11], [9.0, 4.66, 8.17], [7.65, 7.0, 8.13], [-4.47, 9.26, 8.13], [0.87, 0.0, 8.13], [-0.42, 2.31, 8.27], [-1.75, 4.65, 8.09], [-3.17, 6.99, 8.13], [-0.5, 8.55, 10.38], [-1.85, 11.01, 10.28], [3.55, 1.7, 10.52], [2.24, 3.87, 10.29], [0.81, 6.2, 10.51], [2.11, 8.6, 10.36], [0.82, 10.83, 10.24], [6.38, 1.63, 10.37], [4.98, 3.94, 10.51], [3.47, 6.09, 10.51], [4.81, 8.4, 10.29], [3.55, 10.81, 10.33], [9.01, 1.58, 10.28], [7.68, 3.91, 10.43], [6.34, 6.2, 10.18], [7.6, 8.5, 10.47], [6.25, 10.78, 10.43], [11.62, 1.4, 10.35], [10.47, 3.83, 10.29], [8.99, 6.2, 10.46], [-3.15, 8.55, 10.47], [-4.51, 10.8, 10.18], [0.94, 1.46, 10.52], [-0.3, 3.82, 10.51], [-1.82, 6.25, 10.18], [1.38, 11.96, 11.97]], "top_of_the_easiest_route_A": [[5.54, 6.32, 21.01], [5.15, 9.35, 21.0], [2.75, 7.55, 20.96], [4.5, 7.74, 21.07], [11.21, 1.06, 20.9], [6.91, 1.42, 20.9], [2.03, 9.16, 20.9], [-1.2, 10.26, 21.0], [5.16, 1.6, 20.96], [-4.02, 11.43, 21.01], [-2.27, 11.63, 21.07], [4.49, 4.95, 20.89], [0.19, 5.29, 20.89], [2.04, 1.4, 20.89], [-1.2, 2.49, 20.96], [-1.53, 5.52, 21.01], [9.48, 3.67, 21.0], [-2.23, 3.91, 21.07], [-2.25, 8.87, 20.9], [6.88, 9.14, 20.9], [8.8, 5.27, 20.9], [7.87, 1.4, 22.33], [1.57, 10.0, 22.33], [10.71, 0.25, 22.33], [8.96, 0.0, 22.29], [2.17, 6.68, 22.28], [6.59, 6.1, 22.42], [4.6, 10.22, 22.42], [1.18, 5.32, 22.3], [1.52, 2.25, 22.3], [4.01, 4.08, 22.3], [2.24, 3.88, 22.2], [-4.73, 10.64, 22.42], [-0.17, 10.3, 22.42], [4.7, 2.54, 22.28], [7.78, 9.15, 22.37], [8.34, 6.04, 22.37], [-2.68, 8.09, 22.37], [-4.48, 7.76, 22.28], [9.01, 2.75, 22.42], [-0.16, 2.42, 22.28], [-1.86, 6.54, 22.42], [-5.71, 11.63, 1.37], [-0.47, 2.35, 1.54], [-1.8, 4.59, 1.66], [-3.11, 6.84, 1.65], [-4.36, 9.4, 1.65], [3.65, 0.03, 1.66], [2.27, 2.32, 1.72], [0.87, 4.64, 1.72], [-0.51, 6.89, 1.37], [-1.77, 9.26, 1.48], [-0.43, 11.61, 1.4], [4.92, 2.31, 1.54], [3.58, 4.69, 1.72], [2.26, 6.99, 1.54], [0.9, 9.22, 1.62], [8.96, 0.0, 1.68], [7.53, 2.38, 1.62], [6.22, 4.76, 1.37], [4.87, 7.02, 1.66], [3.6, 9.34, 1.4], [11.73, 0.05, 1.62], [10.27, 2.33, 1.4], [8.9, 4.66, 1.48], [7.47, 7.04, 1.65], [6.3, 9.36, 1.48], [5.59, 6.36, 12.31], [5.25, 9.5, 12.32], [2.79, 7.55, 12.37], [4.58, 7.84, 12.36], [11.2, 1.22, 12.39], [6.78, 1.42, 12.41], [2.22, 9.11, 12.71], [-1.1, 10.1, 12.36], [5.09, 1.58, 12.38], [-4.0, 11.36, 12.32], [-2.21, 11.51, 12.38], [4.49, 5.0, 12.27], [0.14, 5.27, 12.28], [2.09, 1.36, 12.28], [-1.2, 2.58, 12.37], [-1.58, 5.57, 12.32], [9.32, 3.7, 12.33], [11.08, 3.96, 12.38], [-2.17, 8.75, 12.33], [6.97, 9.27, 12.28], [8.63, 5.28, 12.28], [7.87, 1.42, 13.7], [1.58, 10.05, 13.93], [10.7, 0.26, 13.69], [8.95, 0.03, 13.71], [2.26, 6.66, 13.78], [6.51, 6.35, 13.78], [4.75, 10.31, 13.76], [1.19, 5.28, 13.68], [1.55, 2.28, 13.67], [3.96, 4.1, 13.68], [2.23, 3.88, 13.59], [-4.47, 10.58, 13.78], [-0.17, 10.17, 13.83], [4.62, 2.48, 13.78], [7.94, 9.19, 13.71], [8.23, 6.17, 13.71], [-2.74, 7.94, 13.73], [-4.48, 7.76, 13.67], [8.88, 2.85, 13.76], [-0.18, 2.5, 13.77], [-2.03, 6.36, 13.79], [5.5, 6.35, 15.19], [5.19, 9.39, 15.18], [2.72, 7.57, 15.21], [4.47, 7.78, 15.15], [11.2, 1.05, 15.18], [6.92, 1.44, 15.19], [2.02, 9.17, 15.33], [-1.21, 10.22, 15.22], [5.18, 1.62, 15.2], [-3.99, 11.46, 15.2], [4.48, 0.01, 15.18], [4.48, 4.92, 15.15], [0.22, 5.32, 15.16], [2.0, 1.42, 15.15], [-1.2, 2.46, 15.19], [-1.53, 5.49, 15.2], [9.44, 3.7, 15.18], [11.19, 3.88, 15.16], [-2.24, 8.8, 15.19], [6.94, 9.2, 15.16], [8.72, 5.31, 15.16], [7.91, 1.43, 16.61], [1.51, 10.04, 16.71], [10.7, 0.2, 16.61], [8.95, 0.01, 16.63], [2.23, 6.72, 16.64], [6.49, 6.33, 16.63], [4.72, 10.24, 16.63], [1.2, 5.3, 16.6], [1.52, 2.27, 16.6], [3.98, 4.08, 16.6], [2.24, 3.88, 16.58], [-4.5, 10.61, 16.64], [-0.24, 10.22, 16.67], [4.7, 2.48, 16.63], [7.91, 9.18, 16.61], [8.24, 6.15, 16.61], [-2.74, 7.95, 16.62], [-4.49, 7.76, 16.61], [8.94, 2.86, 16.63], [-0.22, 2.45, 16.62], [-2.01, 6.35, 16.64], [5.52, 6.34, 18.08], [5.18, 9.37, 18.08], [2.73, 7.57, 18.08], [4.48, 7.76, 18.09], [11.21, 1.03, 18.05], [6.93, 1.45, 18.06], [2.0, 9.17, 18.11], [-1.22, 10.23, 18.1], [5.18, 1.62, 18.07], [-4.0, 11.45, 18.09], [4.46, 0.01, 18.1], [4.49, 4.91, 18.04], [0.22, 5.32, 18.05], [1.99, 1.41, 18.04], [-1.2, 2.47, 18.07], [-1.54, 5.5, 18.09], [9.45, 3.69, 18.08], [-2.24, 3.89, 18.09], [-2.23, 8.79, 18.06], [6.93, 9.2, 18.05], [8.72, 5.29, 18.05], [7.92, 1.43, 19.48], [1.52, 10.04, 19.51], [10.7, 0.19, 19.48], [8.95, 0.01, 19.52], [2.24, 6.72, 19.5], [6.51, 6.32, 19.53], [4.7, 10.22, 19.53], [1.2, 5.3, 19.48], [1.52, 2.27, 19.48], [3.99, 4.07, 19.48], [2.24, 3.88, 19.49], [-4.51, 10.6, 19.54], [-0.23, 10.23, 19.54], [4.7, 2.46, 19.5], [7.91, 9.17, 19.49], [8.25, 6.15, 19.49], [-2.74, 7.96, 19.5], [-4.48, 7.76, 19.52], [8.96, 2.85, 19.52], [-0.23, 2.46, 19.5], [-2.01, 6.36, 19.54], [-4.46, 10.88, 3.79], [0.89, 1.53, 3.76], [-0.47, 3.84, 3.82], [-1.78, 6.19, 3.79], [-3.1, 8.52, 3.75], [-1.77, 10.86, 3.78], [3.63, 1.55, 3.81], [2.24, 3.86, 3.86], [0.89, 6.22, 3.75], [-0.45, 8.52, 3.79], [0.89, 10.85, 3.78], [6.29, 1.53, 3.68], [4.96, 3.88, 3.76], [3.57, 6.24, 3.81], [2.26, 8.56, 3.68], [3.6, 10.86, 3.79], [8.96, 1.57, 3.79], [7.61, 3.89, 3.81], [6.26, 6.2, 3.79], [4.92, 8.55, 3.78], [6.3, 10.87, 3.79], [11.63, 1.55, 3.68], [10.3, 3.86, 3.8], [8.93, 6.18, 3.75], [7.62, 8.57, 3.75], [-3.12, 10.08, 5.96], [2.23, 0.78, 5.94], [0.88, 3.1, 6.0], [-0.42, 5.43, 5.95], [-1.78, 7.75, 5.96], [-0.46, 10.08, 5.96], [4.94, 0.8, 5.94], [3.6, 3.08, 6.0], [2.26, 5.42, 5.98], [0.91, 7.76, 5.93], [2.24, 10.08, 5.92], [7.63, 0.79, 5.93], [6.28, 3.09, 5.98], [4.94, 5.4, 5.94], [3.59, 7.76, 5.95], [4.96, 10.07, 5.96], [10.32, 0.77, 5.93], [8.97, 3.11, 5.99], [7.62, 5.43, 5.97], [6.29, 7.76, 5.95], [-5.8, 10.09, 5.97], [12.98, 0.78, 5.97], [11.65, 3.08, 5.99], [10.3, 5.43, 5.96], [-4.47, 7.76, 5.88], [-1.79, 9.33, 8.17], [3.56, 0.03, 8.09], [2.24, 2.32, 8.16], [0.91, 4.65, 8.16], [-0.41, 7.0, 8.12], [0.87, 9.33, 8.12], [6.22, 0.06, 8.05], [4.93, 2.34, 8.27], [3.6, 4.63, 8.15], [2.24, 6.91, 8.1], [3.59, 9.29, 8.08], [8.98, 0.01, 8.09], [7.66, 2.37, 8.19], [6.29, 4.62, 8.13], [4.94, 6.93, 8.08], [6.29, 9.27, 8.17], [4.97, 11.59, 8.16], [10.35, 2.31, 8.15], [9.01, 4.67, 8.18], [7.67, 7.0, 8.13], [-4.46, 9.26, 8.14], [0.88, 0.0, 8.13], [-0.42, 2.31, 8.27], [-1.74, 4.67, 8.1], [-3.15, 7.01, 8.14], [-0.41, 8.6, 10.45], [-1.82, 11.02, 10.29], [3.56, 1.69, 10.51], [2.25, 3.85, 10.29], [0.83, 6.18, 10.53], [2.26, 8.34, 10.11], [0.84, 11.02, 10.13], [6.41, 1.64, 10.37], [5.0, 3.93, 10.52], [3.5, 6.05, 10.51], [4.84, 8.39, 10.28], [3.54, 10.77, 10.27], [9.02, 1.56, 10.32], [7.7, 3.93, 10.47], [6.36, 6.2, 10.18], [7.63, 8.5, 10.47], [6.27, 10.76, 10.44], [11.64, 1.38, 10.37], [10.49, 3.85, 10.29], [9.02, 6.22, 10.45], [-3.09, 8.57, 10.49], [-4.5, 10.8, 10.18], [0.94, 1.45, 10.51], [-0.29, 3.8, 10.51], [-1.79, 6.29, 10.18], [1.6, 9.82, 11.54]]}, "run_times": ["search for forms and paths on the learned potential PET-MAD, 22 runs (107 to 294 atoms): 2 to 5,861 s each on 8 vCPUs (AMD EPYC, Intel Xeon).", "search for forms and paths on the learned potential PET-MAD, 2 runs (292 to 294 atoms): 10,131 to 17,423 s each on 16 vCPUs (Intel Xeon).", "force constants on the learned potential PET-MAD, from which DFT's optimiser starts, 15 runs (293 to 294 atoms): 111 to 746 s each on 8 vCPUs (AMD EPYC, Intel Xeon).", "r²SCAN relaxations of forms, paths and saddles in the DFT code, 19 runs (293 to 294 atoms): 13 to 160 s each on one H100.", "r²SCAN single point, with a search for lower electronic states, in the DFT code, 14 runs (107 to 294 atoms): 37 to 137 s each on one H100.", "PBEsol stresses of the perfect crystal, for its lattice, in the DFT code (1 atoms): 6 s on 16 vCPUs (AMD EPYC).", "PBEsol single point, with a search for lower electronic states, in the DFT code, 9 runs (107 to 294 atoms): 22 to 51 s each on one H100.", "RPBE stresses of the perfect crystal, for its lattice, in the DFT code (1 atoms): 5 s on 16 vCPUs (AMD EPYC).", "RPBE single point, with a search for lower electronic states, in the DFT code, 9 runs (107 to 294 atoms): 23 to 67 s each on one H100.", "r²SCAN single point, with a search for lower electronic states, in the DFT code (293 atoms): 112 s on one H200.", "PBEsol single point, with a search for lower electronic states, in the DFT code, 2 runs (108 to 293 atoms): 21 to 47 s each on one H200.", "RPBE single point, with a search for lower electronic states, in the DFT code, 2 runs (108 to 293 atoms): 22 to 56 s each on one H200.", "r²SCAN relaxations of forms, paths and saddles in the DFT code, 8 runs (107 to 109 atoms): 353 to 870 s each on 8 vCPUs (AMD EPYC 9755)."]}